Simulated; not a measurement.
{"formula": "Sr2PtAu3Ga4", "space_group": "P-4m2", "property": "relaxed structure and formation energy", "method": {"name": "r²SCAN", "program": "dft", "known_error": "On alloys and other crystals with few anions or none in our tests, it missed measured formation enthalpies by 0.05 eV per atom and volumes by 1.5% on average. Its competing phases and elements may have used any of our builds. Put on one zero, their energies agreed within 0.13 meV per atom in nine of ten, but about one magnetic run in fifty ended in another state."}, "notes": ["A learned potential took the relaxation's first steps, and DFT finished it. No distortion of lower symmetry was looked for, except any that an order of spins or orbitals brings, so the crystal may be unstable against one.", "The values with spin–orbit coupling rest on a further run, with no atom moved. All the others leave it out.", "The hull is built from a list of measured and predicted phases of these elements, in the same method. Most of those were relaxed by a learned potential and then loosely by DFT, which in a few left the potential's cell as it was.", "In our tests the cohesive energies of 22 transition metals missed by 0.4 eV per atom on average, and a compound carries its elements' errors in proportion.", "The states at the Fermi level are averaged over about 0.1 eV.", "A label such as Au1 counts that element's sites, in the structure's order.", "The formation energy is relative to fcc Sr (ferromagnetic in r²SCAN, unlike the real metal; the moments lower that metal by about 8 meV per Sr atom), fcc Pt, fcc Au and α-Ga.", "Our list of phases has no other structure of this formula, so none was compared."], "structure": {"cell": {"a": 4.464, "c": 10.521}, "sites": [["Sr", "2g", 0, 0.5, 0.2476], ["Pt", "1a", 0, 0, 0], ["Au", "1b", 0.5, 0.5, 0], ["Au", "2g", 0, 0.5, 0.6333], ["Ga", "1c", 0.5, 0.5, 0.5], ["Ga", "1d", 0, 0, 0.5], ["Ga", "2g", 0, 0.5, 0.8799]], "relaxed_in": "r²SCAN", "before_relaxation": {"source": "a calculated one from the Alexandria database", "space_group": "P-4m2", "cell": {"a": 4.489, "c": 10.759}, "sites": [["Sr", "2g", 0, 0.5, 0.2472], ["Pt", "1a", 0, 0, 0], ["Au", "1b", 0.5, 0.5, 0], ["Au", "2g", 0, 0.5, 0.6366], ["Ga", "1c", 0.5, 0.5, 0.5], ["Ga", "1d", 0, 0, 0.5], ["Ga", "2g", 0, 0.5, 0.8791]]}}, "values": {"formation_energy_eV_per_atom": -0.7, "energy_above_hull_meV_per_atom": 21, "cohesive_energy_eV_per_atom": 3.79, "band_gap_eV": 0.0, "states_at_fermi_level_per_eV_per_atom": 0.45, "unenhanced_sommerfeld_coefficient_mJ_per_K2_per_mol_of_atoms": 1.05, "density_g_per_cm3": 9.82, "volume_Å3_per_atom": 20.97, "magnetic_order": "none", "formation_energy_with_spin_orbit_eV_per_atom": -0.708, "band_gap_with_spin_orbit_eV": 0.0, "states_at_fermi_level_with_spin_orbit_per_eV_per_atom": 0.44, "dimensions_of_bonding": 3, "is_polar": false, "nearest_neighbours_Å": {"Au–Ga": 2.56, "Pt–Ga": 2.56, "Sr–Au": 3.4}, "neighbours": {"Sr": "6 Au (4 at 3.40 and 2 at 3.43 Å), 8 Ga (4 at 3.43 and 4 at 3.47 Å) and 2 Pt at 3.43 Å", "Pt": "4 Ga at 2.56 Å, 4 Au at 3.16 Å and 4 Sr at 3.43 Å [distorted cuboctahedron]", "Au1": "4 Ga at 2.56 Å, 4 Pt at 3.16 Å and 4 Sr at 3.43 Å [distorted cuboctahedron]", "Au2": "5 Ga (1 at 2.59 and 4 at 2.64 Å) and 4 Sr at 3.40 Å", "Ga1 and Ga2": "4 Au at 2.64 Å, 4 Ga at 3.16 Å and 4 Sr at 3.47 Å [distorted cuboctahedron]", "Ga3": "2 Pt at 2.56 Å, 3 Au (2 at 2.56 and 1 at 2.59 Å) and 4 Sr at 3.43 Å"}, "lowest_mixture_of_other_formulas": [{"formula": "SrAu2Ga2", "space_group": "P4/nmm", "share_of_atoms": 0.5, "formation_energy_eV_per_atom": -0.64, "structure_is_from": "the Materials Project"}, {"formula": "SrPtAuGa2", "space_group": "P4/nmm", "share_of_atoms": 0.5, "formation_energy_eV_per_atom": -0.801, "structure_is_from": "OQMD"}], "energy_above_that_mixture_meV_per_atom": 21}, "notes_on_the_results": {"notes": ["No lower state came from starting with parallel spins."]}, "run_times": {"relaxation_and_ground_state": ["The learned potential PET-MAD, first guess at the structure, which DFT may not use (10 atoms): 10 s on 4 vCPUs (Intel Xeon).", "r²SCAN single point, 5 runs (10 atoms): from 11 s (144 k-points, light settings) to 24 s (432 k-points) on 4 vCPUs (AMD EPYC), summing to 90 s.", "r²SCAN relaxation (10 atoms, 196 k-points, 5 steps): 15 s on 16 vCPUs (AMD EPYC).", "r²SCAN single point with band energies (10 atoms, 256 k-points, bands at 121 k-points): 18 s on 16 vCPUs (AMD EPYC).", "r²SCAN single point with density of states (10 atoms, 147 k-points, 1,176-point k-mesh for the density of states): 16 s on 16 vCPUs (AMD EPYC).", "r²SCAN+SOC single point with density of states (10 atoms, 147 k-points, 1,176-point k-mesh for the density of states): 50 s on 16 vCPUs (AMD EPYC).", "Together these used 33 vCPU-minutes."]}}